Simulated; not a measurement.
{"formula": "BaBiNbO6", "space_group": "P-31c", "property": "phonon spectrum", "method": {"name": "harmonic phonons by finite displacements in r²SCAN", "program": "Our DFT code for the forces and phonopy 4.13 for the interpolation, with our own scripts for the force constants and sums", "known_error": "In our tests of r²SCAN, 11 of 136 crystals with a measured structure had an imaginary mode, and in 7 crystals whose lowest mode was at 20i to 73i cm⁻¹, VASP's lay within 9 cm⁻¹ of it."}, "notes": ["The force constants are from frozen waves at 4 distinct wavevectors, on a superlattice that is at least 11 Å across.", "The LO–TO splitting is from Born charges and ε∞ found by perturbation theory in our DFT code with r²SCAN.", "The zone's boundary is listed only where a wave doubles the cell.", "The dispersion's lines are in the reciprocal axes of the conventional cell, and run from Γ up to the wave that doubles the primitive cell. A point with * is interpolated, which is least sure for the lowest branches, and can make a real mode imaginary. At ζ = 0 the longitudinal modes have their shift for that direction.", "A negative frequency is an imaginary one.", "The vibrations are calculated without spin–orbit coupling, which can shift them with such heavy atoms.", "The remaining notes are on the crystal's structure and ground state.", "The gap in r²SCAN is typically 20 to 30% too narrow, by our tests."], "caution": "Some of these results are doubtful; see the notes after them.", "values": {"has_imaginary_modes": true, "most_imaginary_frequency_cm-1": -28, "most_imaginary_at": "M", "highest_frequency_cm-1": 694, "optical_frequencies_at_gamma_cm-1": [50, 50, 54, 56, 72, 72, 77, 86, 86, 96, 131, 136, 136, 156, 156, 200, 213, 224, 242, 242, 244, 249, 249, 251, 251, 251, 251, 394, 394, 401, 401, 452, 452, 466, 466, 476, 476, 480, 480, 483, 490, 500, 563, 563, 572, 572, 574, 574, 605, 688, 689], "frequencies_at_zone_boundary_cm-1": {"M": [-28, 37, 41, 47, 64, 67, 74, 75, 84, 91, 99, 103, 138, 145, 145, 148, 164, 174, 184, 199, 203, 208, 224, 227, 239, 240, 279, 282, 317, 324, 402, 405, 430, 432, 445, 447, 463, 464, 477, 492, 496, 496, 518, 521, 554, 557, 562, 570, 572, 590, 604, 615, 692, 692], "A": [31, 31, 31, 31, 49, 49, 63, 63, 81, 81, 81, 81, 131, 131, 146, 146, 146, 146, 205, 205, 237, 237, 246, 246, 246, 246, 251, 251, 251, 251, 398, 398, 398, 398, 458, 458, 458, 458, 479, 479, 479, 479, 492, 492, 568, 568, 568, 568, 574, 574, 605, 605, 688, 688], "L": [32, 32, 41, 41, 55, 55, 77, 77, 94, 94, 97, 97, 140, 140, 146, 146, 170, 170, 192, 192, 206, 206, 225, 225, 240, 240, 281, 281, 321, 321, 404, 404, 431, 431, 446, 446, 467, 467, 485, 485, 494, 494, 516, 516, 558, 558, 566, 566, 582, 582, 610, 610, 692, 692]}, "dispersion_cm-1": {"(ζ, 0, 0)": {"ζ = 0": [0, 0, 0, 50, 50, 54, 56, 72, 72, 77, 86, 91, 96, 131, 136, 139, 156, 156, 200, 213, 223, 242, 244, 249, 249, 251, 251, 251, 251, 306, 394, 401, 401, 437, 452, 459, 466, 466, 476, 480, 480, 483, 490, 500, 563, 563, 572, 572, 574, 574, 605, 635, 688, 689], "ζ = 1/4*": [-18, 19, 36, 49, 54, 69, 69, 75, 82, 83, 90, 97, 99, 120, 146, 149, 151, 164, 202, 208, 216, 229, 236, 240, 241, 245, 267, 270, 309, 314, 393, 395, 424, 434, 454, 462, 466, 466, 475, 476, 487, 493, 510, 519, 546, 562, 565, 571, 574, 586, 597, 626, 689, 693], "ζ = 1/2": [-28, 37, 41, 47, 64, 67, 74, 75, 84, 91, 99, 103, 138, 145, 145, 148, 164, 174, 184, 199, 203, 208, 224, 227, 239, 240, 279, 282, 317, 324, 402, 405, 430, 432, 445, 447, 463, 464, 477, 492, 496, 496, 518, 521, 554, 557, 562, 570, 572, 590, 604, 615, 692, 692]}, "(ζ, ζ, 0)": {"ζ = 0": [0, 0, 0, 50, 50, 54, 56, 72, 72, 77, 86, 91, 96, 131, 136, 139, 156, 156, 200, 213, 223, 242, 244, 249, 249, 251, 251, 251, 251, 306, 394, 401, 401, 437, 452, 459, 466, 466, 476, 480, 480, 483, 490, 500, 563, 563, 572, 572, 574, 574, 605, 635, 688, 689], "ζ = 1/3*": [31, 31, 53, 53, 74, 74, 83, 85, 86, 86, 96, 96, 145, 145, 153, 154, 156, 156, 188, 188, 201, 201, 228, 228, 253, 259, 259, 260, 324, 330, 417, 421, 429, 429, 440, 443, 466, 466, 479, 489, 489, 503, 511, 511, 558, 558, 565, 565, 586, 589, 605, 605, 692, 692], "ζ = 1/2": [-28, 37, 41, 47, 64, 67, 74, 75, 84, 91, 99, 103, 138, 145, 145, 148, 164, 174, 184, 199, 203, 208, 224, 227, 239, 240, 279, 282, 317, 324, 402, 405, 430, 432, 445, 447, 463, 464, 477, 492, 496, 496, 518, 521, 554, 557, 562, 570, 572, 590, 604, 615, 692, 692]}, "(0, 0, ζ)": {"ζ = 0": [0, 0, 0, 50, 50, 56, 64, 72, 72, 77, 86, 86, 129, 131, 136, 136, 156, 156, 204, 213, 223, 242, 242, 244, 249, 249, 251, 251, 251, 251, 394, 394, 401, 401, 452, 452, 466, 466, 476, 476, 480, 480, 490, 494, 563, 563, 572, 572, 574, 574, 605, 606, 688, 689], "ζ = 1/4*": [16, 16, 27, 44, 44, 56, 63, 71, 75, 75, 84, 84, 130, 132, 139, 139, 153, 153, 204, 209, 229, 242, 244, 244, 248, 248, 251, 251, 251, 251, 395, 395, 400, 400, 454, 454, 463, 463, 477, 477, 480, 480, 491, 493, 565, 565, 571, 571, 574, 574, 605, 605, 688, 689], "ζ = 1/2": [31, 31, 31, 31, 49, 49, 63, 63, 81, 81, 81, 81, 131, 131, 146, 146, 146, 146, 205, 205, 237, 237, 246, 246, 246, 246, 251, 251, 251, 251, 398, 398, 398, 398, 458, 458, 458, 458, 479, 479, 479, 479, 492, 492, 568, 568, 568, 568, 574, 574, 605, 605, 688, 688]}}, "density_of_states": {"bin_width_cm-1": 40, "percent_of_modes": [3, 11, 9, 8, 4, 9, 8, 2, 2, 2, 5, 10, 8, 4, 9, 3, 0, 4], "percent_imaginary": 0.5}, "mean_frequency_cm-1": null, "zero_point_energy_meV_per_atom": null, "vibrational_entropy_J_per_K_mol_atoms": null, "isochoric_heat_capacity_J_per_K_mol_atoms": null}, "structure": {"cell": {"a": 5.521, "c": 11.337}, "sites": [["Ba", "2b", 0, 0, 0], ["Bi", "2c", "1/3", "2/3", 0.25], ["Nb", "2d", "2/3", "1/3", 0.25], ["O", "12i", 0.0138, 0.3982, 0.6489]], "relaxed_in": "r²SCAN", "starting_structure": "a calculated one from the Alexandria database"}, "ground_state": {"method": "r²SCAN", "program": "our DFT code", "energy_above_hull_meV_per_atom": 62, "magnetic_order": "none"}, "notes_on_the_results": {"notes": ["There are imaginary modes at 1 of the 4 wavevectors that were calculated. The lowest calculated mode is 28i cm⁻¹ at M. It has 53% of its kinetic energy on Ba, 29% on Nb and 11% on O. Ba moves furthest. So the crystal would distort at 0 K, unless zero-point motion prevents it. Heat can make such a structure stable, which harmonic phonons can't show.", "The optical frequencies at Γ are without the shift of the longitudinal modes, which takes none above the highest.", "The sums over the modes don't count as values, since they need every mode to be real. With every imaginary mode, which is 0.5% of all, taken as a real one of the same size, the sums over the zone give a mean frequency of 316 cm⁻¹, a zero-point energy of 58.8 meV per atom, and at 298 K an entropy of 25.2 and a heat capacity of 19.8 J/(K·mol of atoms). The lowest gap in the spectrum runs from 174 to 184 cm⁻¹."]}, "run_times": {"this_property": ["Our DFT code, r²SCAN single point (18 atoms, 96 k-points): 9 s on 4 vCPUs (AMD EPYC).", "Our DFT code, r²SCAN single point, 47 runs: from 11 s (18 atoms, 96 k-points) to 39 s (36 atoms, 48 k-points) on 16 vCPUs (AMD EPYC), summing to 21 min.", "Our DFT code, r²SCAN DFPT permittivity and Born charges with their ground state (18 atoms, 75 k-points, further k-points of its own for the field's response): 21 s on 16 vCPUs (AMD EPYC).", "phonopy, phonon spectrum and thermal properties from given force constants (18 atoms): 13 s on 4 vCPUs (Intel Xeon).", "phonopy, phonon density of states from given force constants (18 atoms): 4 s on 4 vCPUs (Intel Xeon).", "phonopy, phonon dispersion from given force constants (18 atoms): 2 s on 4 vCPUs (Intel Xeon).", "Together these used 5.8 vCPU-hours."]}}